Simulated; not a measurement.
{"title": "Selective deposition: Hf(NMe₂)₄ [tetrakis(dimethylamido)hafnium] on a layer of the inhibitor tBuCOOH [pivalic acid] on amorphous SiO₂ with 4.1 OH per nm²", "layer": {"each_molecule_binds_by": "tBuCOOH + OH* → C₅H₉O₂* + H₂O", "molecules_in_the_full_cell": 4, "molecules_per_nm2": 2.8, "note": "The layer is taken as given here, whether or not it would form and last at a process's temperature."}, "notation": "A star marks what is bound to the surface, and an inhibitor's group is written as its formula in square brackets.", "series": [{"series": "Selective deposition: Hf(NMe₂)₄ [tetrakis(dimethylamido)hafnium] on a layer of tBuCOOH [pivalic acid] on each surface", "what_changes": "the surface"}, {"series": "Selective deposition: each precursor on a layer of tBuCOOH [pivalic acid] on amorphous SiO₂ with 4.1 OH per nm²", "what_changes": "the precursor"}, {"series": "Selective deposition: Hf(NMe₂)₄ [tetrakis(dimethylamido)hafnium] on a layer of each inhibitor on amorphous SiO₂ with 4.1 OH per nm²", "what_changes": "the inhibitor"}], "method": {"slab": "The slab was cut from a glass that the learned potential PET-MAD-S 1.6 quenched from the melt, and that r²SCAN+rVV10 relaxed to zero stress. Its lower part is held, and the cut bonds there are capped with H or OH. That potential chose which silanols to condense, and annealed the top, and r²SCAN+rVV10 then chose among several forms. Learned potentials proposed the layer's packing. For this record DFT relaxed all but the 34 held atoms of the slab's 157 (Si₂₉C₂₀H₄₄O₆₄), in a periodic cell of 12.05 by 12.04 Å at 91° (1.45 nm²) that is 32.5 Å high. Those atoms and that height are the full layer's.", "dft": "Plane-wave PAW DFT, with a cutoff of 540 eV (around which the plane waves fade out), the Γ point alone, Gaussian smearing of 0.01 eV and a dipole correction. Each gas is one molecule in a box, at the same cutoff. Structures were converged on r²SCAN+rVV10's own forces, to 0.05 eV/Å, or at worst 0.1, unless a doubt says otherwise, by our optimiser, in which a learned potential only chooses the next point. Each energy is then a single point with a search for lower electronic states, magnetic ones included. The values in HSE06-D3(BJ), optB88-vdW, rev-vdW-DF2 and ωB97M-V are such single points on r²SCAN+rVV10's structures, and not those methods' own minima or saddles.", "search": "The structures were proposed by the potential PET-MAD (PET-MAD-S 1.6, learned from r²SCAN without spin), with D3(BJ) added. For binding, the whole precursor was dropped on the layer from up to 30 starts, and the lowest were briefly annealed with the layer. A reaction's own start counts as bound too, unless the potential's way in to it has a hump that would hinder it. A lower start behind such a hump is noted, or listed as a reaction if it binds by over 1.8 eV. Each search's energies count from the lowest, in DFT, of a few forms of the layer alone, among them any lower one that it had itself made. These reactions were searched, unless a note says otherwise: up to three sorts with the face itself, at the roomiest places that the layer leaves, and the likeliest of a few sorts of attack on the inhibitor. For each, the precursor was lowered into the layer from up to 30 starts, held with its bonds half made, and annealed. The lowest structures were climbed to saddles, or scanned along those bonds. Where the top was low, the precursor was also drawn back out by stages, to look for a higher point on its way in. DFT then converged the best path's top and its products, but didn't follow the path between them. A saddle has a negative curvature in DFT along the reacting bonds, and may have soft unstable motions besides. Where none was reached, the top is a structure that springs held, without the springs' energy, which can lie above or below the true saddle. Where the way in has a top too, the values are for the one whose free energy at 500 K is estimated to be higher, and each rate takes whichever is higher by its own method and temperature. A second learned potential also annealed some of the best structures, and its structure is used where DFT found that clearly lower. Where that had lowered a saddle much, its products were also relaxed from there, and are given if they're clearly lower. A lower pose or path, or another reaction altogether, may exist.", "states": "All of these are r²SCAN+rVV10's, unless a key names another method. An atom's number is its place in the cell, and a bonded neighbour is any atom within about 1.3 times the sum of the covalent radii, which at a saddle can be a mere contact. Energies count from the surface before the step, with any arriving gas far away. A slab's gap and edges are those of the whole thin slab at its k-points, surface states and underside included, so they aren't the material's own. The dipole is the whole cell's, and is positive where its positive end is on top. The room above a site is the mean distance to the inhibitors' nearest heavy atom from points 1.5, 3 and 4.5 Å above it, each counted up to 6 Å. Positions are those of the precursor and the atoms that hold it, with the vacuum along +z.", "rates": "Rates are by transition-state theory, from each named method's energies on r²SCAN+rVV10's structures, with a value for each temperature. The spread is the range of the methods' logarithms. rev-vdW-DF2 and optB88-vdW are close kin, so their agreement shows little. Gases are ideal, with their translation, rigid rotation, symmetry number and spin. Calculated vibrations are r²SCAN+rVV10's harmonic ones, of the whole molecule and of the surface's light atoms that it engages. A small imaginary one counts as real, and any under 50 cm⁻¹ is raised to that. Estimated vibrations come from a rule of ours, which turns a gas's rigid motions into soft vibrations and is fitted to calculated ones, so their prefactors are only typical ones. On 919 calculated states, most of them outside that fit, it misses the free energy's thermal part by 12% on average (about 13-fold in a rate at 280 °C), and by far more with bulky ligands, so it's shifted to match a like calculated state where there is one. For a bulky precursor that is bonded or reacting on an insulator's layer, that shift instead comes from fits of ours to how tightly its structure is held, made on about 4,000 calculated states. With each face left out in turn, they miss those states' thermal part by 5% on average (about threefold in a rate at 250 °C). They're less sure in the most crowded states, and at a top that is no saddle. Every site is taken to cover 0.2 nm², to match the calculated one, to ignore its neighbours and to trap each molecule that strikes it while it's empty. Desorption follows from that by detailed balance. “At once” marks a constant over kT/h, about 10¹³ s⁻¹, where this theory fails and no spread is given. A reaction's rate is how fast an unreacted site is converted for good, if that were its only reaction. A product can fall back until its by-product leaves, or until a further step uses it up, which is assumed to take a second. Only the time that a site spends unreacted is counted, so a rate can exceed that step's. The rate includes the wait for a molecule, so it can't exceed the collisions, and methods that all reach that limit may still differ on the barrier. Tunnelling, other conformers and a weakly bound molecule's free gliding are left out, so the spread isn't the whole error. These are single steps on an ideal face, and not rates of growth."}, "known_errors": ["This method's transition states missed our check against measurements: r²SCAN+rVV10 put 18 of 19, mostly of small molecules on silicon and metals, lower against the gas than experiments do, and was off by 0.38 eV on average (76% of their mean size, or 3.7 decades in a rate at 250 °C), and rev-vdW-DF2 by 0.30 eV (59%). A second check judged r²SCAN+rVV10's mean errors by pass marks that we fixed beforehand. Its measurements are mostly of small molecules, and its desorptions mostly of weakly bound ones, near 200 K. The 55 free-energy barriers to desorption from metals were 22% off, mostly too high, which passes, but is no better than guessing one value for all (rev-vdW-DF2 was 30% off, mostly too low, and misses). Without Au and Ag r²SCAN+rVV10's error is 32%, which would miss. The 31 on bare oxides and graphite were 18% off, which passes (rev-vdW-DF2 was 29% off, and misses). The 20 prefactors of desorption were 1.5 decades off, mostly too high, which only just passes, but is no better than guessing one value for all. The 16 free-energy barriers to a first reaction on metals were 26% off, mostly too low, which misses (rev-vdW-DF2 was 26% off, mostly too low, and misses). The 14 free-energy barriers to a layer's decomposition on metals were 51% off, mostly too high, which misses, and is no better than guessing one value for all (rev-vdW-DF2 was 50% off, and misses). The worst was four times too high, in a perfect layer that left its fragments no free site, and 3 more layers gave no value. The 10 chances that a precursor reacts at a collision were 4.2 decades off, too high in 8, which misses, and is no better than guessing one value for all (rev-vdW-DF2 was 4.0 decades off, too high in 8, and misses). About half of those references are our estimates from the dose that saturates a face, whereas the calculation is for its best site. The 12 chances that H₂ or CH₄ reacts at a collision with a metal were 1.6 decades off, too high in 12, which passes (rev-vdW-DF2 was 1.0 decades off, too high in 10, and passes). The 43 full layers' densities were 27% off, which misses. On metals the outcome was right for 42 of 43 molecules that react on heating, and 18 of 27 that leave whole, which misses. Another 5 of its slowest cases hadn't ended. No rate was checked for a precursor of Mo, Ru or Hf, on a native oxide, or for any precursor on a layer.", "The layer is one packing in a small periodic cell, on an ideal slab, and a missing molecule repeats in every cell. A real layer has a range of gaps, and boundaries and dirt, and can spread aside to make room. A co-reactant can also change it, as by hydrolysing a silane's remaining ligands. So these numbers don't say whether a real film grows. No barrier in a layer has been checked against a measurement.", "Forty cases on layers were searched again, from another seed and with twice the effort. In r²SCAN+rVV10, 76 bound states moved by 0.06 eV on average (5% of the binding), and three were lower by 0.2 to 0.9 eV. 126 reactions' tops moved by 0.15 eV (13% of their mean distance from the gas's level): 12 were lower by 0.2 to 1.3 eV, and 14 higher by 0.2 to 1.0. So the fastest rate at 250 °C moved over a hundredfold on 17 of 75 faces. Both searches share their potentials and their rules for sites, and can miss the same path.", "Outside the rates, energies are electronic ones, extrapolated to no smearing, with no zero-point, thermal or entropy terms and no spin–orbit coupling. They hold for this slab and coverage, and the slab's size wasn't varied for this case.", "These are calculated steps on ideal slabs, and no forecast of whether or where a film grows, even where the methods agree. A rule that we built on such steps called 22 of 50 published cases of selective deposition rightly (44%), where always saying “no selectivity” gets 25.", "The SiO₂ slab isn't in its lowest form. The values here count from the slab as it was prepared, unless they say otherwise."], "doubts": ["This is one patch of 1.5 nm² of one glass, whose sites differ from each other and from other patches'. It has strained small rings, and hollows about 5 Å deep."], "on_the_full_layer": {"the_layer_alone": {"room_above_the_roomiest_site_Å": 3.4, "gap_eV": {"r²SCAN+rVV10": 5.18, "HSE06-D3(BJ)": 6.57}, "band_edges_from_the_vacuum_eV": {"r²SCAN+rVV10": {"highest_filled": -6.33, "lowest_empty": -1.15}, "HSE06-D3(BJ)": {"highest_filled": -7.2, "lowest_empty": -0.63}}, "dipole_e_Å": 0.52}, "binding": {"value": {"quantity": "adsorption energy of the whole precursor, which is negative where it binds", "eV": {"r²SCAN+rVV10": -0.73, "HSE06-D3(BJ)": -0.76, "optB88-vdW": -1.14, "rev-vdW-DF2": -0.71, "ωB97M-V": -0.84}, "agreement": "The slab's 5 methods with dispersion agree on the sign, and span 0.43 eV, or 59% of r²SCAN+rVV10's value."}, "held_by": "no bond or hydrogen bond, going by distances", "shortest_distances_Å": {"its Hf to an inhibitor's H": 3.15}, "height_of_its_Hf_above_the_undisturbed_layer's_highest_heavy_atom_Å": 0.8, "bader_charge_of_the_bound_molecule_e": 0.03}, "reactions": [{"sort": "exchange of its NMe₂ with the face's O–H", "equation": "O–H* + Hf(NMe₂)₄ → O–Hf(NMe₂)₃* + HNMe₂"}, {"sort": "an attack at the O that anchors the inhibitor, with a ligand going to the face's Si", "equation": "[C₅H₉O₂]* + Hf(NMe₂)₄ → NMe₂* + [C₅H₉O₂]Hf(NMe₂)₃", "outcome": "DFT converged a saddle. On the way in between the inhibitors, the potential found no hump that lay above both its own top of the reaction and a level 1.1 eV under the gas.", "doubts": ["Some of these results are doubtful; see the notes after them."], "values": [{"quantity": "energy of the saddle, from the layer and the gas apart", "eV": {"r²SCAN+rVV10": 0.79, "HSE06-D3(BJ)": 1.05, "optB88-vdW": 0.56, "rev-vdW-DF2": 1.1, "ωB97M-V": 0.49}, "agreement": "The slab's 5 methods with dispersion agree on the sign, and span 0.61 eV, or 77% of r²SCAN+rVV10's value."}, {"quantity": "barrier, from the bound precursor to the saddle", "eV": {"r²SCAN+rVV10": 1.52, "HSE06-D3(BJ)": 1.81, "optB88-vdW": 1.7, "rev-vdW-DF2": 1.81, "ωB97M-V": 1.33}, "agreement": "The slab's 5 methods with dispersion span 0.48 eV, or 32% of r²SCAN+rVV10's value."}, {"quantity": "reaction energy with all the products on the surface, from the layer and the gas apart", "eV": {"r²SCAN+rVV10": -1.47, "HSE06-D3(BJ)": -1.29, "optB88-vdW": -1.78, "rev-vdW-DF2": -1.22, "ωB97M-V": -1.72}, "agreement": "The slab's 5 methods with dispersion agree on the sign, and span 0.56 eV, or 38% of r²SCAN+rVV10's value."}, {"quantity": "reaction energy with its last product in the gas, from the layer and the gas apart", "eV": {"r²SCAN+rVV10": -0.59, "HSE06-D3(BJ)": -0.55, "optB88-vdW": -0.49, "rev-vdW-DF2": -0.61, "ωB97M-V": -0.59}, "agreement": "The slab's 5 methods with dispersion agree on the sign, and span 0.12 eV, or 20% of r²SCAN+rVV10's value."}], "states": [{"state": "the reaction's top", "energy_eV": 0.79, "lengths_Å": {"Hf158–O115": 3.92, "N160–Si72": 2.64, "Hf158–N160": 2.24, "O115–Si72": 1.67}, "height_of_its_Hf_above_the_undisturbed_layer's_highest_heavy_atom_Å": -0.7, "bonded_neighbours_Å": {"Si72": "O92 1.62, O70 1.65, O60 1.66, O115 1.67", "O115": "C114 1.31, Si72 1.67", "Hf158": "N187 2.04, N178 2.06, N169 2.10, N160 2.24, O116 2.30, O148 2.63", "N160": "C159 1.45, C161 1.47, Hf158 2.24"}, "bader_charges_e": {"Si72": 3.31, "O115": -1.44, "Hf158": 2.52, "N160": -1.22}, "gap_eV": {"r²SCAN+rVV10": 2.27, "HSE06-D3(BJ)": 3.34}, "dipole_e_Å": -0.19}, {"state": "the products on the surface", "energy_eV": -1.47, "lengths_Å": {"Hf158–O115": 2.22, "N160–Si72": 1.73, "Hf158–N160": 5.21, "O115–Si72": 4.97}, "height_of_its_Hf_above_the_undisturbed_layer's_highest_heavy_atom_Å": -0.6, "bonded_neighbours_Å": {"Si72": "O92 1.60, O70 1.63, O60 1.63, N160 1.73", "O115": "C114 1.27, Hf158 2.22", "Hf158": "N187 2.04, N169 2.05, N178 2.06, O115 2.22, O116 2.30, O148 2.48, C114 2.62", "N160": "C161 1.48, C159 1.48, Si72 1.73"}, "bader_charges_e": {"Si72": 3.31, "O115": -1.27, "Hf158": 2.52, "N160": -1.5}, "gap_eV": {"r²SCAN+rVV10": 2.86, "HSE06-D3(BJ)": 3.94}, "dipole_e_Å": -0.12}, {"state": "the surface without what leaves", "energy_eV": -0.59, "lengths_Å": {"N160–Si72": 1.69}, "bonded_neighbours_Å": {"Si72": "O60 1.63, O92 1.63, O70 1.65, N160 1.69", "N160": "C161 1.45, C159 1.45, Si72 1.69"}, "bader_charges_e": {"Si72": 3.31, "N160": -1.58}, "gap_eV": {"r²SCAN+rVV10": 3.79, "HSE06-D3(BJ)": 4.99}, "dipole_e_Å": 0.44}], "notes_on_the_results": {"doubts": ["Its saddle wasn't followed down to the reactants and the products.", "The surface without what leaves was built afresh from the undisturbed layer, which gave a lower form than the search's own. No path to that form was searched."]}}], "rates": {"celsius": [150, 250, 350], "gas_pressure_Pa": 10, "log10_collisions_with_a_site_per_second": [4.1, 4.1, 4.0], "the_whole_molecule": {"vibrations": "estimated", "entropy_of_adsorption_J_per_mol_K_at_250_C_and_1_bar": -215, "desorption": {"log10_rate_constant_per_second": {"r²SCAN+rVV10": [11.7, "at once", "at once"], "rev-vdW-DF2": [11.9, "at once", "at once"], "optB88-vdW": [6.8, 9.2, 10.8], "HSE06-D3(BJ)": [11.3, 12.8, "at once"], "ωB97M-V": [10.4, 12.1, "at once"], "spread": [5.1, null, null]}}, "log10_share_of_sites_taken_if_it_did_not_react": {"r²SCAN+rVV10": [-7.6, -9.1, -10.0], "rev-vdW-DF2": [-7.8, -9.2, -10.2], "optB88-vdW": [-2.7, -5.1, -6.7], "HSE06-D3(BJ)": [-7.2, -8.7, -9.8], "ωB97M-V": [-6.2, -8.0, -9.1], "spread": [5.1, 4.1, 3.5]}}, "reactions": [{"equation": "O–H* + Hf(NMe₂)₄ → O–Hf(NMe₂)₃* + HNMe₂"}, {"equation": "[C₅H₉O₂]* + Hf(NMe₂)₄ → NMe₂* + [C₅H₉O₂]Hf(NMe₂)₃, where the inhibitor's group is in square brackets", "vibrations": "estimated", "over_its_transition_state_from_the_bound_molecule": {"log10_prefactor_per_second_at_250_C": 8.9, "log10_rate_constant_per_second": {"r²SCAN+rVV10": [-9.4, -5.9, -3.5], "rev-vdW-DF2": [-12.8, -8.7, -5.9], "optB88-vdW": [-11.5, -7.6, -5.0], "HSE06-D3(BJ)": [-12.8, -8.7, -5.9], "ωB97M-V": [-7.2, -4.1, -2.0], "spread": [5.6, 4.6, 3.9]}}, "log10_rate_per_site_per_second_if_it_were_the_only_reaction": {"r²SCAN+rVV10": [-17.0, -15.0, -13.6], "rev-vdW-DF2": [-20.6, -17.9, -16.1], "optB88-vdW": [-14.2, -12.7, -11.7], "HSE06-D3(BJ)": [-20.0, -17.4, -15.6], "ωB97M-V": [-13.4, -12.1, -11.2], "spread": [7.2, 5.8, 4.9]}}]}}, "on_the_layer_with_one_molecule_missing": {"the_layer_alone": {"room_above_the_roomiest_site_Å": 4.3, "gap_eV": {"r²SCAN+rVV10": 5.1, "HSE06-D3(BJ)": 6.26}, "band_edges_from_the_vacuum_eV": {"r²SCAN+rVV10": {"highest_filled": -6.59, "lowest_empty": -1.48}, "HSE06-D3(BJ)": {"highest_filled": -7.46, "lowest_empty": -1.2}}, "dipole_e_Å": -0.13}, "binding": {"value": {"quantity": "adsorption energy of the whole precursor, which is negative where it binds", "eV": {"r²SCAN+rVV10": -0.95, "HSE06-D3(BJ)": -1.01, "optB88-vdW": -1.32, "rev-vdW-DF2": -0.85, "ωB97M-V": -1.08}, "agreement": "The slab's 5 methods with dispersion agree on the sign, and span 0.47 eV, or 49% of r²SCAN+rVV10's value."}, "held_by": "no bond or hydrogen bond, going by distances", "shortest_distances_Å": {"its H to the face's Si": 3.09}, "height_of_its_Hf_above_the_undisturbed_layer's_highest_heavy_atom_Å": -0.3, "bader_charge_of_the_bound_molecule_e": 0.03}, "reactions": [{"sort": "exchange of its NMe₂ with the face's O–H", "equation": "O–H* + Hf(NMe₂)₄ → O–Hf(NMe₂)₃* + HNMe₂"}, {"sort": "an attack at the O that anchors the inhibitor, with a ligand going to the face's Si", "equation": "[C₅H₉O₂]* + Hf(NMe₂)₄ → NMe₂* + [C₅H₉O₂]Hf(NMe₂)₃"}], "rates": {"celsius": [150, 250, 350], "gas_pressure_Pa": 10, "log10_collisions_with_a_site_per_second": [4.1, 4.1, 4.0], "the_whole_molecule": {"vibrations": "estimated", "entropy_of_adsorption_J_per_mol_K_at_250_C_and_1_bar": -215, "desorption": {"log10_prefactor_per_second_at_250_C": 19.1, "arrhenius_activation_energy_eV_at_250_C": {"r²SCAN+rVV10": 0.84, "rev-vdW-DF2": 0.73, "optB88-vdW": 1.21, "HSE06-D3(BJ)": 0.89, "ωB97M-V": 0.97}, "log10_rate_constant_per_second": {"r²SCAN+rVV10": [9.1, 11.0, 12.3], "rev-vdW-DF2": [10.3, 12.0, "at once"], "optB88-vdW": [4.7, 7.5, 9.3], "HSE06-D3(BJ)": [8.4, 10.5, 11.9], "ωB97M-V": [7.6, 9.8, 11.3], "spread": [5.6, 4.5, null]}}, "log10_share_of_sites_taken_if_it_did_not_react": {"r²SCAN+rVV10": [-5.0, -7.0, -8.3], "rev-vdW-DF2": [-6.2, -7.9, -9.1], "optB88-vdW": [-0.6, -3.4, -5.3], "HSE06-D3(BJ)": [-4.3, -6.4, -7.8], "ωB97M-V": [-3.4, -5.7, -7.2], "spread": [5.6, 4.5, 3.8]}}, "reactions": [{"equation": "O–H* + Hf(NMe₂)₄ → O–Hf(NMe₂)₃* + HNMe₂"}, {"equation": "[C₅H₉O₂]* + Hf(NMe₂)₄ → NMe₂* + [C₅H₉O₂]Hf(NMe₂)₃, where the inhibitor's group is in square brackets", "vibrations": "estimated", "over_its_transition_state_from_the_bound_molecule": {"log10_prefactor_per_second_at_250_C": 8.7, "log10_rate_constant_per_second": {"r²SCAN+rVV10": [-5.1, -2.5, -0.7], "rev-vdW-DF2": [-7.8, -4.7, -2.5], "optB88-vdW": [-7.9, -4.8, -2.6], "HSE06-D3(BJ)": [-8.6, -5.3, -3.1], "ωB97M-V": [-3.8, -1.4, 0.2], "spread": [4.8, 3.9, 3.3]}}, "log10_rate_per_site_per_second_if_it_were_the_only_reaction": {"r²SCAN+rVV10": [-10.1, -9.5, -9.0], "rev-vdW-DF2": [-14.0, -12.6, -11.6], "optB88-vdW": [-8.6, -8.1, -7.9], "HSE06-D3(BJ)": [-12.9, -11.7, -10.9], "ωB97M-V": [-7.2, -7.1, -7.0], "spread": [6.8, 5.5, 4.6]}}]}}, "run_times": ["annealing of the layer with the learned potential PET-MAD and D3(BJ), 2 runs (143 to 157 atoms): 914 to 1,053 s each on 16 vCPUs (Intel Xeon).", "search for the precursor's poses on the layer with the learned potential PET-MAD and D3(BJ), 2 runs (180 to 194 atoms): 907 to 921 s each on 16 vCPUs (AMD EPYC).", "search for the precursor's reaction in the layer with the learned potential PET-MAD and D3(BJ), 4 runs (180 to 194 atoms): 2,849 to 5,257 s each on 16 vCPUs (AMD EPYC, Intel Xeon).", "r²SCAN+rVV10 relaxation of a molecule in the DFT code, with the learned potential PET-MAD choosing the steps, 3 runs (37 to 44 atoms): 101 to 191 s each on 16 vCPUs (AMD EPYC, Intel Xeon).", "r²SCAN+rVV10 single point of a molecule in the DFT code, with a search for lower electronic states, 3 runs (37 to 44 atoms): 54 to 125 s each on 16 vCPUs (AMD EPYC, Intel Xeon).", "r²SCAN+rVV10 relaxation, with the learned potential PET-MAD choosing the steps, 29 runs (136 to 194 atoms): 36 to 2,220 s each on 16 vCPUs (AMD EPYC, Intel Xeon).", "anneals by molecular dynamics, and relaxations with a learned potential, and not DFT, 6 runs (180 to 194 atoms): 63 to 208 s each on one shared H100.", "r²SCAN+rVV10 single point, with a search for lower electronic states, 17 runs (136 to 194 atoms): 57 to 1,195 s each on 16 vCPUs (AMD EPYC, Intel Xeon).", "r²SCAN+rVV10 search for a saddle in the DFT code, with the learned potential PET-MAD choosing the steps, 5 runs (180 to 194 atoms): 118 to 881 s each on 16 vCPUs (AMD EPYC, Intel Xeon).", "r²SCAN+rVV10 relaxation of a molecule in the DFT code, with the learned potential PET-MAD choosing the steps (10 atoms): 20 s on 8 vCPUs (AMD EPYC).", "r²SCAN+rVV10 single point of a molecule in the DFT code, with a search for lower electronic states (10 atoms): 21 s on 8 vCPUs (AMD EPYC).", "rev-vdW-DF2 single point, with a search for lower electronic states, 3 runs (143 to 157 atoms): 45 to 91 s each on 16 vCPUs (AMD EPYC, Intel Xeon).", "optB88-vdW single point, with a search for lower electronic states, 3 runs (143 to 157 atoms): 42 to 62 s each on 16 vCPUs (AMD EPYC).", "HSE06-D3(BJ) single point, with a search for lower electronic states (157 atoms): 20 s on one H100.", "ωB97M-V single point, with a search for lower electronic states (157 atoms): 34 s on one H100.", "rev-vdW-DF2 single point of a molecule in the DFT code, with a search for lower electronic states, 3 runs (37 to 44 atoms): 31 to 60 s each on 16 vCPUs (AMD EPYC, Intel Xeon).", "optB88-vdW single point of a molecule in the DFT code, with a search for lower electronic states, 3 runs (37 to 44 atoms): 23 to 100 s each on 16 vCPUs (AMD EPYC, Intel Xeon).", "HSE06-D3(BJ) single point of a molecule in the DFT code, with a search for lower electronic states (37 atoms): 22 s on one H200.", "ωB97M-V single point of a molecule in the DFT code, with a search for lower electronic states (37 atoms): 55 s on one H200.", "rev-vdW-DF2 single point of a molecule in the DFT code, with a search for lower electronic states (10 atoms): 14 s on 8 vCPUs (AMD EPYC).", "optB88-vdW single point of a molecule in the DFT code, with a search for lower electronic states (10 atoms): 15 s on 8 vCPUs (AMD EPYC).", "HSE06-D3(BJ) single point of a molecule in the DFT code, with a search for lower electronic states (10 atoms): 18 s on 8 vCPUs (AMD EPYC).", "ωB97M-V single point of a molecule in the DFT code, with a search for lower electronic states (10 atoms): 42 s on 8 vCPUs (AMD EPYC).", "HSE06-D3(BJ) single point of a molecule in the DFT code, with a search for lower electronic states (44 atoms): 16 s on one H100.", "ωB97M-V single point of a molecule in the DFT code, with a search for lower electronic states (44 atoms): 47 s on one H100.", "rev-vdW-DF2 single points on 7 structures in the DFT code, with a search for lower electronic states, 2 runs (180 to 194 atoms): 585 to 1,181 s each on 16 vCPUs (AMD EPYC, Intel Xeon).", "optB88-vdW single points on 7 structures in the DFT code, with a search for lower electronic states, 2 runs (180 to 194 atoms): 478 to 1,268 s each on 16 vCPUs (AMD EPYC, Intel Xeon).", "HSE06-D3(BJ) single points on 7 structures in the DFT code, with a search for lower electronic states (194 atoms): 122 s on one H100.", "ωB97M-V single points on 7 structures in the DFT code, with a search for lower electronic states (194 atoms): 281 s on one H100.", "r²SCAN+rVV10 force constants by finite differences in the DFT code, 5 runs (37 to 194 atoms): 520 to 1,888 s each on 16 vCPUs (AMD EPYC, Intel Xeon).", "HSE06-D3(BJ) single point, with a search for lower electronic states, 2 runs (143 to 150 atoms): 256 to 350 s each on 16 vCPUs (AMD EPYC, Intel Xeon).", "ωB97M-V single point, with a search for lower electronic states, 2 runs (143 to 150 atoms): 543 to 939 s each on 16 vCPUs (AMD EPYC, Intel Xeon).", "HSE06-D3(BJ) single point of a molecule in the DFT code, with a search for lower electronic states (44 atoms): 99 s on 16 vCPUs (Intel Xeon).", "ωB97M-V single point of a molecule in the DFT code, with a search for lower electronic states (44 atoms): 267 s on 16 vCPUs (AMD EPYC).", "HSE06-D3(BJ) single points on 7 structures in the DFT code, with a search for lower electronic states (180 atoms): 7,896 s on 16 vCPUs (Intel Xeon).", "ωB97M-V single points on 7 structures in the DFT code, with a search for lower electronic states (180 atoms): 13,235 s on 16 vCPUs (Intel Xeon)."]}